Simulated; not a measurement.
{"formula": "C12H15ClN2O2S", "space_group": "P-1", "property": "band gap", "method": {"name": "HSE06, without phonons or spin–orbit coupling, but for the values that name the coupling", "program": "dft", "known_error": "In our tests on crystals of molecules or rare-gas atoms, HSE06's gap was 2 to 4.6 eV narrower than our G₀W₀'s and 3.8 narrower than one measured band gap, though 0.3 above one edge of absorption."}, "notes": ["Coordinates of k are in the reciprocal axes of the conventional cell."], "values": {"band_gap_eV": 4.7, "gap_type": "indirect", "valence_top_at": "Γ", "conduction_bottom_at": "zone-boundary point k = (0.5, 0, 0.5)", "least_direct_gap_eV": 4.77, "least_direct_gap_at": "zone-boundary point k = (0.5, 0, 0.5)", "band_gap_with_spin_orbit_eV": 4.7}, "structure": {"cell": {"a": 7.117, "b": 8.579, "c": 11.458, "alpha": 70.01, "beta": 78.21, "gamma": 71.57}, "sites": [["C", "2i", 0.0453, 0.262, 0.2478], ["C", "2i", 0.1339, 0.2387, 0.4551], ["C", "2i", 0.138, 0.158, 0.3673], ["C", "2i", 0.212, 0.14, 0.5668], ["C", "2i", 0.2203, -0.0188, 0.3928], ["C", "2i", 0.2409, 0.7195, 0.0641], ["C", "2i", 0.2387, 0.896, 0.973], ["C", "2i", 0.2929, 0.9633, 0.5944], ["C", "2i", 0.2958, 0.8847, 0.506], ["C", "2i", 0.3771, 0.5668, 0.3413], ["C", "2i", 0.4185, 0.2906, 0.967], ["C", "2i", 0.4638, 0.5064, 0.2265], ["H", "2i", 0.066, 0.3758, 0.4355], ["H", "2i", 0.1238, 0.7258, 0.1418], ["H", "2i", 0.1414, 0.931, 0.9009], ["H", "2i", 0.1353, 0.291, 0.0284], ["H", "2i", 0.1618, 0.4482, 0.8796], ["H", "2i", 0.2009, 0.9941, 0.0207], ["H", "2i", 0.222, 0.6332, 0.0181], ["H", "2i", 0.2199, 0.9215, 0.3236], ["H", "2i", 0.2195, 0.6355, 0.337], ["H", "2i", 0.3519, 0.8893, 0.6828], ["H", "2i", 0.3546, 0.7464, 0.527], ["H", "2i", 0.3895, 0.4154, 0.2213], ["H", "2i", 0.3773, 0.5579, 0.7708], ["H", "2i", 0.3877, 0.4568, 0.4255], ["H", "2i", 0.4577, 0.6511, 0.3491], ["O", "2i", 0.0261, 0.5786, 0.7686], ["O", "2i", 0.0455, 0.1837, 0.1723], ["N", "2i", 0.228, 0.3457, 0.9537], ["N", "2i", 0.4363, 0.6506, 0.1116], ["S", "2i", 0.4944, 0.8762, 0.9003], ["Cl", "2i", 0.2041, 0.2424, 0.6765]], "relaxed_in": "r²SCAN+rVV10", "starting_structure": "a measured one from the Crystallography Open Database"}, "ground_state": {"method": "r²SCAN+rVV10", "program": "dft", "energy_above_hull_meV_per_atom": 194, "band_gap_eV": 3.89, "magnetic_order": "none"}, "notes_on_the_results": {"notes": ["Spin–orbit coupling doesn't change the gap in r²SCAN on this structure, and so is taken not to change HSE06's.", "The remaining notes are on the crystal's structure and ground state.", "Its volume ends 8% smaller than in the measured structure from which it began. The calculation leaves out thermal and zero-point expansion."]}, "run_times": {"this_property": ["HSE06 single point with band energies (66 atoms, 12 k-points, bands at 8 k-points): 38 s on 32 vCPUs (Intel Xeon).", "r²SCAN single point, 2 runs (66 atoms): 7 s (18 k-points) and 19 s (72 k-points) on 16 vCPUs (AMD EPYC).", "r²SCAN single point with band energies, 3 runs (66 atoms, 18 k-points): from 17 s (bands at 30 k-points) to 30 s (bands at 94 k-points) on 16 vCPUs, summing to 70 s.", "r²SCAN+SOC single point with band energies (66 atoms, 18 k-points, with a search for the band edges over many further k-points): 32 s on 16 vCPUs (AMD EPYC).", "Together these used 54 vCPU-minutes.", "Of these, the runs added for a study of the band edges with spin–orbit coupling (methods run: r²SCAN, r²SCAN+SOC) used 34 vCPU-minutes.", "A calculation may also rest on runs that weren't added for it."]}}